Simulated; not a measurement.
{"formula": "Y2Zr4Ga3N3", "space_group": "C2/c", "property": "band gap", "method": {"name": "HSE06, without phonons or spin–orbit coupling", "program": "dft", "known_error": "In our tests HSE06 closed several narrow gaps, of up to 0.3 eV, and an optical one of 0.75 eV. A zero can also be false where the real crystal has a lower symmetry."}, "notes": ["The calculation keeps the crystal's symmetry, so it could miss a gap that needs orbitals or charges to order, or atoms to pair."], "structure": {"cell": {"a": 9.999, "b": 5.768, "c": 14.533, "beta": 103.4}, "sites": [["Y", "8f", 0.045, 0.0814, 0.8931], ["Zr", "8f", 0.1107, 0.4104, 0.0832], ["Zr", "8f", 0.2253, 0.4192, 0.4168], ["Ga", "4e", 0, 0.4542, 0.25], ["Ga", "8f", 0.2315, 0.147, 0.2508], ["N", "4c", 0.25, 0.25, 0], ["N", "8f", 0.0838, 0.2509, 0.4999]], "relaxed_in": "r²SCAN", "starting_structure": "a calculated one from the Open Quantum Materials Database"}, "values": {"band_gap_eV": 0.0}, "ground_state": {"method": "r²SCAN", "program": "dft", "energy_above_hull_meV_per_atom": 54, "band_gap_eV": 0.0, "magnetic_order": "none"}, "run_times": {"this_property": ["HSE06 single point with band energies (24 atoms, 50 k-points, bands at 12 k-points): 1.9 min on 32 vCPUs (Intel Xeon)."]}}